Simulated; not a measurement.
{"formula": "CaTeO4", "space_group": "Pbcn", "property": "Seebeck coefficient against doping and temperature", "of": {"carriers": "electrons"}, "method": {"name": "Boltzmann equation at a constant relaxation time, on HSE06's bands with spin–orbit coupling, as our own script fitted them to its levels and r²SCAN's", "program": "The DFT code and BoltzTraP2 26.3.1", "known_error": "In our only tests with gaps over 1 eV in r²SCAN, on three oxides and TiCoSb, whose gaps reach 2.2 eV, it fell short of all 14 measured coefficients, typically by a third. Our checks add no k-points between the lines that a note describes, so a value can occasionally be off by several times what they show, above all where many bands cross near an edge, as in a supercell."}, "notes": ["Each mass is that of one parabolic band with as many electrons and the same conductivity or Seebeck coefficient.", "The values without an axis are for grains of all orientations side by side.", "While one sign of carrier conducts, the coefficient depends on how the relaxation time changes with energy, and not on its length. The second set of values has scattering in proportion to the density of states, which in doped crystals missed measurements by more, nearly always falling short, and sometimes had the wrong sign.", "The highest power factor is sought among the dopings of 10¹⁷ to 10²¹ per cm³ that give the coefficient the carriers' own sign, and leave the Fermi level within 0.5 eV of the gap.", "Doping only moves the Fermi level in the static crystal's bands, which is crude at 10²¹ per cm³. Phonon drag and polarons are left out, and whether the crystal can be so doped or so heated isn't calculated.", "The remaining notes are on the crystal's structure and ground state.", "The gap in r²SCAN is typically 20 to 30% too narrow, by our tests."], "caution": "Some of these results are doubtful; see the notes after them.", "values": {"net_doping_per_cm3": [1e+18, 1e+19, 1e+20, 1e+21], "seebeck_coefficient_microvolt_per_K": {"300 K": [-417, -226, -77, null], "600 K": [-509, -313, -137, -35], "900 K": [-564, -367, -182, -52]}, "seebeck_coefficient_with_scattering_by_density_of_states_microvolt_per_K": {"300 K": [-370, -181, -46, null], "600 K": [-456, -262, -91, 5], "900 K": [-507, -310, -127, 2]}, "seebeck_coefficient_by_axis_microvolt_per_K": {"a": {"300 K": [-416, -225, -75, null], "600 K": [-507, -311, -134, -30], "900 K": [-560, -363, -177, -43]}, "b": {"300 K": [-418, -226, -77, null], "600 K": [-510, -314, -138, -30], "900 K": [-565, -368, -182, -43]}, "c": {"300 K": [-417, -226, -77, null], "600 K": [-510, -314, -138, -43], "900 K": [-566, -369, -184, -65]}}, "conductivity_over_relaxation_time_1e18_per_ohm_m_s": {"300 K": [0.05, 0.49, 4.6, null], "600 K": [0.047, 0.46, 4.4, 29], "900 K": [0.043, 0.43, 4.1, 27]}, "conductivity_over_relaxation_time_by_axis_1e18_per_ohm_m_s": {"a": {"300 K": [0.038, 0.38, 3.5, null], "600 K": [0.036, 0.35, 3.3, 20], "900 K": [0.033, 0.32, 3.0, 19]}, "b": {"300 K": [0.054, 0.54, 5.0, null], "600 K": [0.051, 0.51, 4.8, 32], "900 K": [0.048, 0.47, 4.5, 30]}, "c": {"300 K": [0.056, 0.56, 5.2, null], "600 K": [0.053, 0.53, 5.0, 35], "900 K": [0.05, 0.49, 4.7, 34]}}, "fermi_level_above_the_conduction_band_bottom_eV": {"300 K": [-0.06, 0.01, 0.13, null], "600 K": [-0.18, -0.05, 0.11, 0.5], "900 K": [-0.32, -0.14, 0.08, 0.48]}, "conductivity_mass_in_electron_masses": {"300 K": [0.57, 0.57, 0.62, null], "600 K": [0.61, 0.61, 0.65, 0.97], "900 K": [0.65, 0.65, 0.69, 1.0]}, "seebeck_mass_in_electron_masses": {"300 K": [0.55, 0.55, 0.57, null], "600 K": [0.57, 0.57, 0.58, 0.59], "900 K": [0.58, 0.58, 0.59, 0.59]}, "highest_power_factor_over_relaxation_time_1e10_W_per_m_K2_s": {"300 K": 3.0, "600 K": 8.2, "900 K": 14}, "doping_at_that_power_factor_per_cm3": {"300 K": 3e+19, "600 K": 1e+20, "900 K": 2e+20}, "seebeck_coefficient_at_that_power_factor_microvolt_per_K": {"300 K": -136, "600 K": -140, "900 K": -145}, "gap_of_these_bands_eV": 4.36}, "structure": {"cell": {"a": 5.233, "b": 12.689, "c": 5.005}, "sites": [["Ca", "4c", 0, 0.1697, 0.25], ["Te", "4c", 0, 0.4278, 0.25], ["O", "8d", 0.2021, 0.4559, 0.572], ["O", "8d", 0.2198, 0.327, 0.1159]], "relaxed_in": "r²SCAN", "starting_structure": "a calculated one from the Materials Project"}, "ground_state": {"method": "r²SCAN", "program": "dft", "energy_above_hull_meV_per_atom": 0, "magnetic_order": "none"}, "notes_on_the_results": {"notes": ["The bands are r²SCAN's, corrected by a fit to HSE06's own levels at 36 k-points. Near the edges the fit misses a point that is left out of it by about 3 meV, on average.", "The bands have a gap of 4.36 eV, against a gap of 3.22 eV in r²SCAN with spin–orbit coupling.", "The sums count the calculated bands' states within 1.2 eV of the band edges, with BoltzTraP2's limit on the Fermi function's argument (fd._FD_XMAX) set to 60. For the second set, our script finds the mean squared velocity at each energy in bins of 0.005 meV, on up to eight randomly shifted k-meshes.", "BoltzTraP2 interpolated the bands from 450 k-points that symmetry leaves distinct, and misses further points near the edges by about 1 meV. The crystal's lattice planes lie up to 12.7 Å apart, so each k-point near a band edge was put on a line of 16 across the zone, at right angles to those planes. As a check, the sums were repeated with lines of half as many, and with a Fourier series that is smoother from one line to the next, each time with other random shifts. That changes the given tables of Seebeck coefficients and conductivities by 5% or less, with a coefficient's size taken as at least 86 μV/K and at most 500.", "A null Seebeck coefficient at one doping is where the Fermi level would lie over 0.5 eV beyond the gap, which wasn't calculated.", "The remaining notes are on the crystal's structure and ground state.", "Learned potentials relaxed some other structures of this formula and put them higher, and DFT didn't calculate them, so one may still be lower."]}, "run_times": {"this_property": ["r²SCAN+SOC single point with band energies, 9 runs (24 atoms, 32 k-points): from 20 s (bands at 6 k-points) to 2.3 min (bands at 73 k-points) on 16 vCPUs, summing to 9.2 min.", "Gaussian-process model of a hybrid's correction to the bands, 3 runs: 2 s each on 4 vCPUs, summing to 6 s.", "HSE06+SOC single point with band energies, 4 runs (24 atoms, 12 k-points, light settings): from 87 s (bands at 6 k-points) to 1.9 min (bands at 9 k-points) on 32 vCPUs (AMD EPYC), summing to 6.8 min.", "BoltzTraP2, band interpolation and Boltzmann transport, 3 runs (24 atoms, 18 bands): from 35 s (244 irreducible k-points) to 69 s (450 irreducible k-points) on 4 vCPUs (AMD EPYC), summing to 2.8 min.", "Together these used 6.3 vCPU-hours."]}}